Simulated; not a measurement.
{"formula": "Co3In2S2", "space_group": "R-3m", "property": "phonon spectrum", "method": {"name": "harmonic phonons by finite displacements in r²SCAN", "program": "The DFT code for the forces and phonopy 4.13 for the interpolation, with our own scripts for the force constants and sums", "known_error": "In our tests on crystals that r²SCAN makes magnetic metals, the highest optical frequency at Γ, without any longitudinal shift, was typically 4% from the measured one and at worst 19% (12 crystals), but it gave a stable ferromagnet (hcp Co) a large imaginary mode in two programs."}, "notes": ["The force constants are from frozen waves at 6 distinct wavevectors, on a superlattice that is at least 10 Å across.", "Its magnetic state has less symmetry than its space group, as has any distortion that comes with it, which can split modes, and where it makes two kinds of one named point, the softer is listed.", "The electrons are smeared by 0.15 eV, which weakens any anomaly that comes from the Fermi surface.", "The sums over the modes are given whether or not the crystal survives to each temperature, and leave out anharmonicity, thermal expansion, the electrons' part and the spins' part.", "The k-points can move a metal's low modes far: in our tests a denser mesh raised one by half in one metal, and made a large imaginary one real in another.", "The spectrum is that of this magnetic state, and weak moments that the real metal lacks could hide an instability.", "An instability that the Fermi surface causes between the calculated wavevectors could be missed, as could a weak one to a uniform strain.", "The Debye temperature is that of a Debye spectrum with the same mean frequency, and can lie far from the usual one, which rests on the sound waves.", "The dispersion's lines are in the reciprocal axes of the conventional cell, and run from Γ up to the wave that doubles the primitive cell. A point with * is interpolated, which is least sure for the lowest branches, and can make a real mode imaginary. The moments make some equivalent directions unlike. Each line is only one of those, and its indices don't say which.", "Wavevectors q are in the reciprocal axes of the conventional cell.", "The remaining notes are on the crystal's structure and ground state.", "r²SCAN can give a metal moments that are too large, or that the real one lacks, and can choose the wrong order.", "r²SCAN puts the magnetic metals Cr, Fe and Co too low in energy beside many of their compounds, so this crystal's energy above the hull may be too high."], "caution": "Some of these results are doubtful; see the notes after them.", "values": {"has_imaginary_modes": false, "highest_frequency_cm-1": 418, "optical_frequencies_at_gamma_cm-1": [58, 87, 88, 147, 150, 155, 162, 169, 200, 248, 259, 263, 302, 304, 372, 377, 399, 403], "frequencies_at_zone_boundary_cm-1": {"q = (0, 1/2, 1)": [39, 76, 97, 116, 117, 118, 126, 133, 149, 154, 189, 190, 198, 234, 247, 308, 335, 351, 377, 405, 406], "q = (1/2, 0, 1/2)": [50, 69, 80, 103, 109, 126, 134, 148, 151, 169, 184, 200, 202, 228, 238, 292, 327, 341, 381, 414, 418], "q = (0, 0, 3/2)": [60, 68, 72, 77, 80, 121, 136, 149, 154, 158, 166, 197, 248, 257, 261, 282, 295, 380, 381, 394, 402]}, "dispersion_cm-1": {"(ζ, 0, 0)": {"ζ = 0": [0, 0, 0, 58, 87, 88, 147, 150, 155, 162, 169, 200, 248, 259, 263, 302, 304, 372, 377, 399, 403], "ζ = 3/8*": [45, 64, 77, 90, 104, 137, 141, 145, 147, 165, 168, 195, 215, 238, 251, 303, 312, 353, 380, 405, 412], "ζ = 3/4*": [48, 72, 83, 91, 104, 118, 129, 136, 156, 159, 171, 195, 230, 246, 254, 295, 313, 360, 383, 402, 404], "ζ = 9/8*": [51, 58, 74, 86, 88, 118, 127, 140, 156, 163, 169, 196, 243, 254, 259, 292, 299, 376, 378, 397, 403], "ζ = 3/2": [39, 76, 97, 116, 117, 118, 126, 133, 149, 154, 189, 190, 198, 234, 247, 308, 335, 351, 377, 405, 406]}, "(ζ, ζ, 0)": {"ζ = 0": [0, 0, 0, 58, 87, 88, 147, 150, 155, 162, 169, 200, 248, 259, 263, 302, 304, 372, 377, 399, 403], "ζ = 1/6*": [41, 55, 72, 78, 96, 117, 143, 149, 157, 159, 168, 194, 229, 246, 254, 303, 307, 359, 380, 403, 410], "ζ = 1/4*": [46, 72, 82, 87, 112, 139, 140, 144, 151, 166, 167, 200, 210, 233, 243, 303, 316, 349, 382, 406, 413], "ζ = 1/3*": [45, 80, 83, 102, 125, 127, 136, 137, 144, 161, 191, 194, 215, 223, 229, 304, 328, 342, 380, 408, 414], "ζ = 1/2": [41, 75, 97, 111, 114, 117, 118, 140, 152, 154, 192, 194, 205, 229, 235, 308, 335, 349, 371, 410, 414]}, "(0, 0, ζ)": {"ζ = 0": [0, 0, 0, 58, 87, 88, 147, 150, 155, 162, 169, 200, 248, 259, 263, 302, 304, 372, 377, 399, 403], "ζ = 3/8*": [23, 25, 38, 66, 86, 88, 144, 149, 155, 163, 170, 200, 248, 259, 263, 299, 302, 373, 378, 397, 403], "ζ = 3/4*": [44, 47, 53, 85, 87, 96, 134, 144, 155, 164, 172, 199, 248, 258, 262, 292, 299, 376, 379, 395, 403], "ζ = 9/8*": [59, 60, 63, 81, 84, 124, 128, 138, 157, 166, 166, 197, 248, 257, 262, 285, 296, 379, 381, 394, 402], "ζ = 3/2": [60, 68, 72, 77, 80, 121, 136, 149, 154, 158, 166, 197, 248, 257, 261, 282, 295, 380, 381, 394, 402]}}, "density_of_states": {"bin_width_cm-1": 25, "percent_of_modes": [0, 5, 4, 10, 7, 14, 10, 5, 5, 9, 2, 2, 6, 3, 3, 5, 9]}, "mean_frequency_cm-1": 207, "mean_frequency_by_element_cm-1": {"Co": 210, "In": 108, "S": 301}, "debye_temperature_of_the_mean_frequency_K": 397, "widest_gap_cm-1": 19, "branch_groups": [{"branches": 15, "range_cm-1": [0, 263], "kinetic_energy_percent": {"Co": 50, "In": 40, "S": 10}}, {"branches": 4, "range_cm-1": [282, 384], "kinetic_energy_percent": {"S": 78, "Co": 22}}, {"branches": 2, "range_cm-1": [394, 418], "kinetic_energy_percent": {"S": 66, "Co": 34}}], "zero_point_energy_meV_per_atom": 38.5, "vibrational_free_energy_meV_per_atom": {"50 K": 38, "100 K": 35, "200 K": 18, "298 K": -9, "600 K": -133, "1000 K": -356}, "vibrational_entropy_J_per_K_mol_atoms": {"50 K": 3.2, "100 K": 10.0, "200 K": 21.9, "298 K": 30.5, "600 K": 47.0, "1000 K": 59.5}, "isochoric_heat_capacity_J_per_K_mol_atoms": {"50 K": 6.2, "100 K": 13.5, "200 K": 20.3, "298 K": 22.6, "600 K": 24.3, "1000 K": 24.7}, "isochoric_specific_heat_at_298_K_J_per_g_K": 0.336, "mean_on_site_force_constant_N_per_m": {"Co": 184, "In": 96, "S": 190}, "rms_displacement_along_one_axis_at_298_K_Å": {"Co": 0.076, "In": 0.105, "S": 0.078}, "rms_displacement_along_one_axis_at_0_K_Å": {"Co": 0.041, "In": 0.042, "S": 0.046}, "rms_displacement_by_axis_at_298_K_Å": {"Co": {"c": 0.086, "perpendicular to c": 0.071}, "In": {"c": 0.127, "perpendicular to c": 0.092}, "S": {"c": 0.071, "perpendicular to c": 0.081}}}, "structure": {"cell": {"a": 5.302, "c": 13.696}, "sites": [["Co", "9d", 0.5, 0, 0.5], ["In", "3a", 0, 0, 0], ["In", "3b", 0, 0, 0.5], ["S", "6c", 0, 0, 0.2779]], "relaxed_in": "r²SCAN", "starting_structure": "a measured one from the Crystallography Open Database"}, "ground_state": {"method": "r²SCAN", "program": "dft", "energy_above_hull_meV_per_atom": 74, "magnetic_order": "antiferromagnetic"}, "notes_on_the_results": {"notes": ["The zone's boundary is listed only where a wave doubles the cell. The softest mode there has 96% of its kinetic energy on In. In moves furthest.", "It's calculated as a metal, without LO–TO splitting, so if the real crystal has a gap, the top of each band of modes may be too low.", "The forces are those of its calculated antiferromagnetic order at 0 K.", "The remaining notes are on the crystal's structure and ground state.", "In its magnetic order, a distortion strains the crystal by up to 0.6% and shifts atoms by up to 0.03 Å, which is averaged out in the structure that is given.", "The ground state's bands, in r²SCAN, touch or overlap only slightly, and that functional can close a real gap."]}, "run_times": {"this_property": ["r²SCAN single point, 71 runs (spin-polarised): from 52 s (14 atoms, 480 k-points) to 7.4 min (28 atoms, 240 k-points) on 16 vCPUs (AMD EPYC), summing to 4.8 h.", "phonopy, phonon spectrum and thermal properties from given force constants (7 atoms): 1 s on 4 vCPUs (AMD EPYC).", "phonopy, phonon density of states from given force constants (7 atoms): 1 s on 4 vCPUs (AMD EPYC).", "phonopy, phonon dispersion from given force constants (7 atoms): 1 s on 4 vCPUs (AMD EPYC).", "Together these used 76 vCPU-hours."]}}